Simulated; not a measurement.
{"formula": "Y2Al3Si", "space_group": "Pmm2", "property": "plasma frequency and Fermi velocity", "method": {"name": "r²SCAN", "program": "The DFT code and BoltzTraP2 26.3.1", "known_error": "In our tests on 28 metals, its plasma frequencies missed the measured ones by 13% in the median and were mostly too high, most of all in the magnets Fe and FeSn, at 1.7 and 2.6 times the measured."}, "notes": ["BoltzTraP2 interpolated the bands from 680 irreducible k-points. The sums over the Fermi surface are at 300 K, without spin–orbit coupling. The plasma frequency is Drude's, unscreened. All electrons are taken to have one mean free path λ, which isn't calculated. Correlations that make electrons heavier are left out."], "structure": {"cell": {"a": 4.002, "b": 4.265, "c": 7.401}, "sites": [["Y", "1a", 0, 0, 0], ["Y", "1b", 0, 0.5, 0.4838], ["Al", "1c", 0.5, 0, 0.3225], ["Al", "1c", 0.5, 0, 0.6599], ["Al", "1d", 0.5, 0.5, 0.8307], ["Si", "1d", 0.5, 0.5, 0.1588]], "relaxed_in": "r²SCAN", "starting_structure": "a calculated one from the Alexandria database"}, "values": {"plasma_frequency_eV": 3.58, "rms_fermi_velocity_1e5_m_per_s": 5.24, "resistivity_times_mean_free_path_1e-16_ohm_m2": 22.0, "lowest_plasma_frequency_eV": 2.99, "highest_plasma_frequency_eV": 3.96, "resistivity_times_mean_free_path_along_best_axis_1e-16_ohm_m2": 18.5, "resistivity_times_mean_free_path_along_worst_axis_1e-16_ohm_m2": 29.4}, "ground_state": {"method": "r²SCAN", "program": "dft", "energy_above_hull_meV_per_atom": 44, "magnetic_order": "none"}, "notes_on_the_results": {"notes": ["The plasma frequency is 3.96 eV along c, 3.72 along b and 2.99 along a, with a root mean square of 3.58. On their own k-mesh, these sums have 0.38 states per eV and atom at the Fermi level.", "The resistivity times λ is 18.5 × 10⁻¹⁶ Ω m² along c, 20.5 along b and 29.4 along a, with a harmonic mean of 22.0."]}, "run_times": {"this_property": ["r²SCAN single point with band energies (6 atoms, 336 k-points, bands at 115 k-points): 14 s on 4 vCPUs (AMD EPYC).", "r²SCAN single point with band energies, 4 runs (6 atoms, 336 k-points): from 6 s (bands at 276 k-points) to 8 s (bands at 320 k-points) on 16 vCPUs (AMD EPYC), summing to 30 s.", "BoltzTraP2, band interpolation and Boltzmann transport, 3 runs (6 atoms, 4 bands): from 4 s (115 irreducible k-points) to 7 s (680 irreducible k-points) on 4 vCPUs (AMD EPYC), summing to 17 s.", "Together these used 10 vCPU-minutes."]}}